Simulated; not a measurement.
{"formula": "Zr4C3", "space_group": "C2/m", "property": "phonon-limited electrical resistivity", "method": {"name": "Harmonic phonons and their coupling to the electrons by linear response in r²SCAN, without spin–orbit coupling, and then the Boltzmann equation, whose result our own script scales to the converged plasma energy", "program": "dft", "known_error": "In our tests it gave 0.35 to 1.6 times the measured resistivities of 37 compounds, and typically 0.85 times."}, "notes": ["The mesh of phonons stands for a supercell 13 Å wide. The electrons' smearing of 0.4 eV, with which the phonons were calculated, can hide a weak charge-density wave. For the sums over the Fermi surface, the phonons and their coupling were interpolated onto a much denser mesh.", "The resistivity that is given without an axis is the inverse of the conductivity's mean over directions, the mean free path is a mean too, and the plasma energy a root mean square.", "In our tests on 20 superconductors, λ in r²SCAN was typically 1.5 times the value inferred from experiment."], "caution": "Some of these results are doubtful; see the notes after them.", "values": {"resistivity_300K_microohm_cm": 30, "principal_resistivity_300K_microohm_cm": [23, 33, 39], "directions_of_principal_resistivity": ["at 1° to a", "along b", "at 26° to c"], "resistivity_rise_300K_percent_per_K": 0.46, "resistivity_77K_microohm_cm": 2.2, "resistivity_of_8nm_wire_along_best_of_three_axes_300K_microohm_cm": 39, "current_weighted_mean_free_path_300K_nm": 7.6, "drude_lifetime_300K_fs": 15, "electronic_thermal_conductivity_by_wiedemann_franz_300K_W_per_m_K": 24, "plasma_energy_eV": 3.3, "principal_plasma_energy_eV": [2.9, 3.1, 3.8], "directions_of_principal_plasma_energy": ["at 19° to c", "along b", "at 8° to a"], "root_mean_square_fermi_speed_1e6_m_per_s": 0.44, "states_of_both_spins_at_fermi_level_per_eV_per_atom": 0.31, "electron_phonon_coupling_lambda": 0.32, "transport_electron_phonon_coupling": 0.34, "phonon_energy_below_which_half_of_the_transport_coupling_lies_meV": 30, "phonon_energy_below_which_half_of_the_resistivity_at_77K_lies_meV": 22}, "measured": ["Measured on ZrC0.75 (alloy, Fm-3m): resistivity 130.2 μΩ cm (polycrystal, 298 K, pressed and sintered)."], "structure": {"cell": {"a": 12.284, "b": 3.345, "c": 5.713, "beta": 117.31}, "sites": [["Zr", "4i", 0.1315, 0, 0.4598], ["Zr", "4i", 0.3724, 0, 0.0298], ["C", "2a", 0, 0, 0], ["C", "4i", 0.2597, 0, 0.2652]], "relaxed_in": "r²SCAN", "starting_structure": "a calculated one from the Alexandria database"}, "ground_state": {"method": "r²SCAN", "program": "dft", "energy_above_hull_meV_per_atom": 116, "magnetic_order": "none"}, "notes_on_the_results": {"notes": ["In μΩ cm, the resistivity is 1207 times the transport coupling, λ_tr, over the square of the plasma energy in eV, times 0.81 for how fully 300 K excites the phonons, and times 0.96 for the rest: the current favours the states that scatter least, and the bands change within kT of the Fermi level. The rise with temperature and the value at 77 K are by Ziman's formula, which at 77 K lay 10 to 80% above the full Boltzmann equation in our tests.", "The wire is a square one along a, the best of three directions at right angles, whose walls scatter every electron diffusely. Wires in other directions may differ: in our two tests on cubic metals, they gave up to 7% more in NiAl, and about twice as much in ReO₃.", "The mean free path isn't scaled to the converged plasma energy, and its convergence with the mesh for the Fermi surface wasn't checked. With an eighth of the points on the mesh for the Fermi surface, the resistivity comes out within 1%, and the wire's differs by under 1%. The full mesh's density of states is within 3% of the converged one. The phonons' own mesh wasn't refined. At q = (0, 0, 0.5), q = (0.5, 0.5, 0) and q = (1, 0, −0.5) in the reciprocal axes of the cell that is given, where a distortion would double the primitive cell, the phonons are merely interpolated, so an instability there could be missed."]}, "run_times": {"this_property": ["r²SCAN single point, 2 runs (7 atoms): 8 s (96 k-points) and 34 s (800 k-points) on 4 vCPUs (Intel Xeon).", "r²SCAN relaxation (7 atoms, 384 k-points, 3 steps): 4 s on 16 vCPUs (AMD EPYC).", "r²SCAN DFPT electron–phonon coupling with its ground state, Boltzmann resistivity and Eliashberg equations (7 atoms, 432 k-points, 16-point q-mesh, 8,192-point fine k- and q-mesh): 42 min on 60 vCPUs (Intel Xeon).", "Together these used 42 vCPU-hours."]}}